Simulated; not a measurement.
{"formula": "SrAg2HgBr6", "space_group": "R3", "property": "spin–orbit splittings at the band edges", "method": {"name": "r²SCAN with spin–orbit coupling", "program": "dft", "known_error": "In our tests on 11 semiconductors with no atom heavier than tellurium, r²SCAN's split-off energies were typically 5% under the measured ones (in Carrier and Wei, arXiv:cond-mat/0403409), while its gaps are usually too narrow, and its spin splittings have had only one test against measurement (Sakano et al., arXiv:1205.3005)."}, "notes": ["The bands, and so the gap, were made self-consistent with spin–orbit coupling, with no atom moved.", "The remaining notes are on the crystal's structure and ground state.", "r²SCAN+rVV10 puts Cu's and Ag's filled d levels too high, so such a compound's gap is typically 1 to 2 eV too narrow, and can close."], "structure": {"cell": {"a": 7.184, "c": 19.835}, "sites": [["Ag", "3a", 0, 0, 0], ["Ag", "3a", 0, 0, 0.4945], ["Sr", "3a", 0, 0, 0.1874], ["Hg", "3a", 0, 0, 0.6861], ["Br", "9b", 0.004, 0.3296, 0.0867], ["Br", "9b", 0.0158, 0.6396, 0.2585]], "relaxed_in": "r²SCAN+rVV10", "starting_structure": "a calculated one from the Alexandria database"}, "values": {"r²SCAN_gap_without_the_coupling_eV": 1.34, "r²SCAN_gap_with_the_coupling_eV": 1.33, "valence_top_at": "Γ", "conduction_bottom_at": "Γ", "valence_spin_splitting_meV": 0, "valence_spin_splitting_coefficient_α_eV_Å": 0.1, "conduction_spin_splitting_meV": 0, "conduction_spin_splitting_coefficient_α_eV_Å": "under 0.05"}, "ground_state": {"method": "r²SCAN+rVV10", "program": "dft", "energy_above_hull_meV_per_atom": 55, "magnetic_order": "none"}, "notes_on_the_results": {"notes": ["Without the coupling, neither edge is a threefold level that lies clear of the other bands, so no split-off energy is given.", "Spins at the valence edge: the band's two branches lie within 1 meV of each other. Near Γ they part by 2αk, with a linear coefficient α of 0.10 eV Å along [0 0 1] and next to nothing across it. The spins keep mostly to one axis, along [0 0 1]. Their component along it makes up 100% of their squared length, with each direction of k weighted by its splitting squared. Rashba's pattern makes up 0% of the spins' squared length, with the same weights.", "Spins at the conduction edge: the band's two branches lie within 1 meV of each other. Near Γ they have no splitting that is linear in k, or one with a coefficient under 0.05 eV Å. The fit gives about 0.028, which is too small to be resolved here."]}, "run_times": {"this_property": ["r²SCAN single point, 2 runs (10 atoms): 11 s (50 k-points) and 24 s (162 k-points) on 4 vCPUs (Intel Xeon).", "r²SCAN single point with band energies, 2 runs (10 atoms, 50 k-points): 11 s (bands at 3 k-points) and 27 s (bands at 40 k-points) on 4 vCPUs (Intel Xeon).", "r²SCAN+SOC single point with band energies (10 atoms, 50 k-points, with a search for the band edges over many further k-points): 38 s on 16 vCPUs (Intel Xeon).", "Together these used 15 vCPU-minutes."]}}